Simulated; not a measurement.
{"formula": "Sr2AgAuSb2", "space_group": "P-6m2", "property": "plasma frequency and Fermi velocity", "method": {"name": "r²SCAN+rVV10", "program": "The DFT code and BoltzTraP2 26.3.1", "known_error": "In our tests on 28 metals, its plasma frequencies missed the measured ones by 13% in the median and were mostly too high, most of all in the magnets Fe and FeSn, at 1.7 and 2.6 times the measured."}, "caution": "Some of these results are doubtful; see the notes after them.", "values": {"plasma_frequency_eV": null, "rms_fermi_velocity_1e5_m_per_s": null, "resistivity_times_mean_free_path_1e-16_ohm_m2": null}, "structure": {"cell": {"a": 4.728, "c": 8.628}, "sites": [["Sr", "2g", 0, 0, 0.251], ["Ag", "1c", "1/3", "2/3", 0], ["Au", "1f", "2/3", "1/3", 0.5], ["Sb", "1d", "1/3", "2/3", 0.5], ["Sb", "1e", "2/3", "1/3", 0]], "relaxed_in": "r²SCAN+rVV10", "starting_structure": "a calculated one from the Open Quantum Materials Database"}, "ground_state": {"method": "r²SCAN+rVV10", "program": "dft", "energy_above_hull_meV_per_atom": 1, "magnetic_order": "none"}, "notes_on_the_results": {"notes": ["BoltzTraP2 interpolated the bands from 4336 irreducible k-points. The sums over the Fermi surface are at 300 K, without spin–orbit coupling. The plasma frequency is Drude's, unscreened. All electrons are taken to have one mean free path λ, which isn't calculated. Correlations that make electrons heavier are left out. The figures below failed a check, so they are only a guide, and aren't given as values.", "The plasma frequency is 0.87 eV in the ab plane and 0.27 along c, with a root mean square of 0.72. The root-mean-square velocity is 6.23 × 10⁵ m/s. On their own k-mesh, these sums have 0.014 states per eV and atom at the Fermi level.", "The resistivity times λ is 466 × 10⁻¹⁶ Ω m² in the ab plane and 2400 along c, with a harmonic mean of 637. A product of over 999 isn't given as a value, since it is only rough, and the k-mesh's noise can make it far too low.", "With under 0.02 states per eV and atom at the Fermi level the sums are unsure, since the k-meshes may miss or misjudge such small pockets of carriers."]}, "run_times": {"this_property": ["r²SCAN+rVV10 single point with band energies, 2 runs (6 atoms, 405 k-points): 21 s (bands at 120 k-points) and 25 s (bands at 56 k-points) on 4 vCPUs (AMD EPYC).", "r²SCAN+rVV10 single point with band energies, 11 runs (6 atoms, 405 k-points): from 9 s (bands at 320 k-points) to 32 s (bands at 1,446 k-points) on 16 vCPUs (AMD EPYC), summing to 3.3 min.", "BoltzTraP2, band interpolation and Boltzmann transport, 5 runs (6 atoms, 4 bands): from 4 s (56 irreducible k-points) to 29 s (1,584 irreducible k-points) on 4 vCPUs (AMD EPYC), summing to 50 s.", "BoltzTraP2, band interpolation and Boltzmann transport (6 atoms, 4 bands, 4,336 irreducible k-points): 3.6 min on 32 vCPUs (AMD EPYC).", "Together these used 2.9 vCPU-hours."]}}